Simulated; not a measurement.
{"formula": "Ba2Au3Ga6", "space_group": "P-62m", "property": "electric field gradients and quadrupole couplings", "method": {"name": "r²SCAN", "program": "dft", "known_error": "These runs use's own PAW data, which differ from the ground state's."}, "notes": ["The gradients are for atoms at rest. Vzz is the tensor's principal value of largest size. A coupling is the size of eQVzz/h, for the isotope's tabulated quadrupole moment Q (Stone, IAEA, INDC(NDS)-0833, 2021). A site's number counts its element's sites in the structure's order.", "Spin–orbit coupling is left out, which can move the gradients at and beside Au. In our tests it moved some heavy elements' by next to nothing, and Bi's in Bi₂Se₃ by over half."], "caution": "Some of these results are doubtful; see the notes after them.", "values": {"sites": {"Ba": {"Vzz_1e21_V_per_m2": -3.9, "asymmetry": 0.0, "isotope": "137Ba", "quadrupole_coupling_size_MHz": 22.2, "highest_NQR_line_MHz": 11.1}, "Au": {"Vzz_1e21_V_per_m2": -3.62, "asymmetry": 0.62, "Vzz_axis": "at right angles to c (towards a neighbouring Ga)", "isotope": "197Au", "quadrupole_coupling_size_MHz": 47.9, "highest_NQR_line_MHz": 25.5}, "Ga1": {"Vzz_1e21_V_per_m2": -6.26, "asymmetry": 0.34, "isotope": "69Ga", "quadrupole_coupling_size_MHz": 25.9, "highest_NQR_line_MHz": 13.2}, "Ga2": {"Vzz_1e21_V_per_m2": 8.7, "asymmetry": 0.64, "isotope": "69Ga", "quadrupole_coupling_size_MHz": 36.0, "highest_NQR_line_MHz": 19.2}}}, "structure": {"cell": {"a": 8.063, "c": 4.483}, "sites": [["Ba", "2c", "1/3", "2/3", 0], ["Au", "3g", 0.3509, 0, 0.5], ["Ga", "3f", 0.184, 0, 0], ["Ga", "3g", 0.6897, 0, 0.5]], "relaxed_in": "r²SCAN", "starting_structure": "a calculated one from the Alexandria database"}, "ground_state": {"method": "r²SCAN", "program": "dft", "energy_above_hull_meV_per_atom": 65, "magnetic_order": "none"}, "notes_on_the_results": {"notes": ["At Au, a coarser mesh of k-points changes the gradient by 15%.", "By Löwdin's projections in the DFT code, Au's d orbitals hold 9.57 electrons, and dxy + dx²−y² − (dxz + dyz)/2 − dz² is −0.01, with z along the axis of Vzz. These counts move charge from anions to cations, so they compare only between sites with like neighbours, and to about 0.03 electron. A positive imbalance makes Vzz more positive, but uneven p orbitals, which aren't counted, often outweigh it.", "The gradient at Au is less sure than the known error says. Those of linear gold(I) were 11 to 38% too small, and those of square-planar gold(III) up to 1.9 mm/s off, most of all where the measured one is near zero.", "At Ba, Ga1 and Ga2, a coarser mesh of k-points may change the gradient by up to a quarter, or by 0.04 × 10²¹ V/m² where it is small."]}, "run_times": {"this_property": ["r²SCAN single point with electric field gradients (11 atoms, 896 k-points): 69 s on 4 vCPUs (Intel Xeon).", "r²SCAN single point with electric field gradients on a coarser k-mesh as a check (11 atoms, 396 k-points): 24 s on 4 vCPUs (Intel Xeon).", "r²SCAN single point (11 atoms, 396 k-points): 29 s on 4 vCPUs (AMD EPYC).", "Together these used 8.1 vCPU-minutes."]}}